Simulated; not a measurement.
{"material": "amorphous Al₀.₇Mg₀.₃O₀.₉₈N₀.₂₅ on GaN", "family": "amorphous insulators on GaN and silicon carbide", "design": {"channel": "GaN", "host": "Al", "guest": "Mg", "share": 0.3, "nitrogen": 0.2}, "what": "one periodic stack of amorphous Al₀.₇Mg₀.₃O₀.₉₈N₀.₂₅ and GaN(0001), with two interfaces", "formula": "Al42Ga120Mg18H18N136O66", "method": "Quenched from the melt with the learned potential PET-MAD, and partly relaxed in r²SCAN with the channel's inner planes held. The barriers use this stack's line-up, HSE06 edges for the channel, and dielectric-dependent PBE0 edges for the vibrating glass. The channel is two mirrored halves, whose backs are capped with hydrogen and face each other across a gap.", "check_against_measurements": {"summary": "Barriers for holes were compared with 18 photoemission values from three groups, mostly of simple oxides on GaN. A change of insulator within one group's values was 0.63 eV off, against 1.03 eV for predicting no change, but among the metal oxides alone it was hardly better than predicting no change. Barriers for electrons failed the same check (1.6 eV off, no better than no change), and oxynitrides, the interface's own dipole and the other properties are unchecked.", "properties": {"barrier for holes": {"bar": "missed, with an error in a change of 0.63 eV, where 0.5 was allowed and predicting no change gives 1.03", "least_change_taken_as_resolved": "0.65 eV"}}, "failed": {"barrier for electrons": "an error in a change of 1.63 eV, against a bar of 0.50 and 1.60 for predicting no change"}}, "known_limit": "Against 12 measured cases on GaN and SiC, ten of this method's conduction edges were within about 0.8 eV, as often high as low. MgO's was about 3 eV too low, and that of an oxide of Al and Ti 1.5 eV too high. So a change in the barrier for electrons between insulators was no better than predicting none.", "caveats": ["By our own rule, a cell is partly crystallised if its cations' strongest Bragg peak is over half a perfect crystal's. Glassy ones have 0.15 to 0.4 of it, and some lie between.", "The hybrid's gaps of these glasses can miss those of real films by about 2 eV either way. Silica's is 9.9 eV against a measured 8.9 (Afanas'ev and Stesmans, 2000), and MgO's barriers on GaN are 2.3 eV for holes and 0.1 for electrons, against a measured 1.2 and 2.8 (Supardan and colleagues, 2019)."], "against_photoemission": "This very pair wasn't compared. In the check's Al₂O₃ on GaN, the insulator's conduction edge over the channel's valence edge is 0.13 eV above the median of 3 series of measurements (whose values span 0.8 eV), and the barrier for holes is within 0.1 eV of the median of 2 series of measurements (whose values span 0.8 eV). Nitrogen moves the valence edge, and this design may miss by another amount.", "quench_ps": 13.8, "partly_crystallised": false, "strongest_bragg_peak_of_the_cations": 0.146, "barriers_ev": {"electrons": 1.836, "holes": 0.584}, "r2scan_gap_at_one_k_point_ev": 1.682, "largest_force_left_ev_angstrom": 0.16, "structure_from_learned_potential": {"lattice_angstrom": [[9.567, 5.524, 0.0], [-9.567, 5.524, 0.0], [0.0, 0.0, 46.093]], "sites_fractional": [["Ga", 0.0037, 0.4951, 0.609], ["Ga", 0.1781, 0.8319, 0.6094], ["Ga", 0.0005, 0.9975, 0.6087], ["Ga", 0.1665, 0.3299, 0.6048], ["Ga", 0.3361, 0.6594, 0.6084], ["Ga", 0.3457, 0.1699, 0.608], ["Ga", 0.5078, 0.5032, 0.6087], ["Ga", 0.6654, 0.8272, 0.6075], ["Ga", 0.5088, 0.0004, 0.6117], ["Ga", 0.6752, 0.3373, 0.6078], ["Ga", 0.8452, 0.6687, 0.6086], ["Ga", 0.8337, 0.1626, 0.6063], ["N", 0.1697, 0.6622, 0.595], ["N", 0.3416, 0.0001, 0.596], ["N", 0.1712, 0.1621, 0.5954], ["N", 0.3381, 0.4964, 0.5937], ["N", 0.4991, 0.8298, 0.5953], ["N", 0.5083, 0.3368, 0.5942], ["N", 0.6766, 0.6659, 0.5947], ["N", 0.834, 0.9947, 0.5941], ["N", 0.6691, 0.1681, 0.5948], ["N", 0.8418, 0.5018, 0.5946], ["N", 0.0111, 0.8356, 0.5957], ["N", 0.0002, 0.3309, 0.593], ["Ga", 0.1668, 0.6658, 0.5526], ["Ga", 0.3348, 0.9997, 0.5531], ["Ga", 0.1672, 0.1653, 0.5523], ["Ga", 0.3346, 0.5003, 0.5517], ["Ga", 0.4994, 0.8332, 0.5527], ["Ga", 0.5011, 0.3342, 0.5521], ["Ga", 0.668, 0.6663, 0.5523], ["Ga", 0.8335, 0.9991, 0.5519], ["Ga", 0.666, 0.1665, 0.5524], ["Ga", 0.8345, 0.5003, 0.5523], ["Ga", 0.0017, 0.8336, 0.5527], ["Ga", 0.9995, 0.3336, 0.5514], ["N", 0.0, 0.5, 0.5385], ["N", 0.1667, 0.8333, 0.5385], ["N", 0.0, 0.0, 0.5385], ["N", 0.1667, 0.3333, 0.5385], ["N", 0.3333, 0.6667, 0.5385], ["N", 0.3333, 0.1667, 0.5385], ["N", 0.5, 0.5, 0.5385], ["N", 0.6667, 0.8333, 0.5385], ["N", 0.5, 0.0, 0.5385], ["N", 0.6667, 0.3333, 0.5385], ["N", 0.8333, 0.6667, 0.5385], ["N", 0.8333, 0.1667, 0.5385], ["Ga", 0.0, 0.5, 0.496], ["Ga", 0.1667, 0.8333, 0.496], ["Ga", 0.0, 0.0, 0.496], ["Ga", 0.1667, 0.3333, 0.496], ["Ga", 0.3333, 0.6667, 0.496], ["Ga", 0.3333, 0.1667, 0.496], ["Ga", 0.5, 0.5, 0.496], ["Ga", 0.6667, 0.8333, 0.496], ["Ga", 0.5, 0.0, 0.496], ["Ga", 0.6667, 0.3333, 0.496], ["Ga", 0.8333, 0.6667, 0.496], ["Ga", 0.8333, 0.1667, 0.496], ["N", 0.1667, 0.6667, 0.4821], ["N", 0.3333, 1.0, 0.4821], ["N", 0.1667, 0.1667, 0.4821], ["N", 0.3333, 0.5, 0.4821], ["N", 0.5, 0.8333, 0.4821], ["N", 0.5, 0.3333, 0.4821], ["N", 0.6667, 0.6667, 0.4821], ["N", 0.8333, 1.0, 0.4821], ["N", 0.6667, 0.1667, 0.4821], ["N", 0.8333, 0.5, 0.4821], ["N", 0.0, 0.8333, 0.4821], ["N", 1.0, 0.3333, 0.4821], ["Ga", 0.1667, 0.6667, 0.4397], ["Ga", 0.3333, 1.0, 0.4397], ["Ga", 0.1667, 0.1667, 0.4397], ["Ga", 0.3333, 0.5, 0.4397], ["Ga", 0.5, 0.8333, 0.4397], ["Ga", 0.5, 0.3333, 0.4397], ["Ga", 0.6667, 0.6667, 0.4397], ["Ga", 0.8333, 1.0, 0.4397], ["Ga", 0.6667, 0.1667, 0.4397], ["Ga", 0.8333, 0.5, 0.4397], ["Ga", 0.0, 0.8333, 0.4397], ["Ga", 1.0, 0.3333, 0.4397], ["N", 0.0, 0.5, 0.4258], ["N", 0.1667, 0.8333, 0.4258], ["N", 0.0, 0.0, 0.4258], ["N", 0.1667, 0.3333, 0.4258], ["N", 0.3333, 0.6667, 0.4258], ["N", 0.3333, 0.1667, 0.4258], ["N", 0.5, 0.5, 0.4258], ["N", 0.6667, 0.8333, 0.4258], ["N", 0.5, 0.0, 0.4258], ["N", 0.6667, 0.3333, 0.4258], ["N", 0.8333, 0.6667, 0.4258], ["N", 0.8333, 0.1667, 0.4258], ["Ga", 0.0, 0.5, 0.3833], ["Ga", 0.1667, 0.8333, 0.3833], ["Ga", 0.0, 0.0, 0.3833], ["Ga", 0.1667, 0.3333, 0.3833], ["Ga", 0.3333, 0.6667, 0.3833], ["Ga", 0.3333, 0.1667, 0.3833], ["Ga", 0.5, 0.5, 0.3833], ["Ga", 0.6667, 0.8333, 0.3833], ["Ga", 0.5, 0.0, 0.3833], ["Ga", 0.6667, 0.3333, 0.3833], ["Ga", 0.8333, 0.6667, 0.3833], ["Ga", 0.8333, 0.1667, 0.3833], ["N", 0.1667, 0.6667, 0.3694], ["N", 0.3333, 1.0, 0.3694], ["N", 0.1667, 0.1667, 0.3694], ["N", 0.3333, 0.5, 0.3694], ["N", 0.5, 0.8333, 0.3694], ["N", 0.5, 0.3333, 0.3694], ["N", 0.6667, 0.6667, 0.3694], ["N", 0.8333, 1.0, 0.3694], ["N", 0.6667, 0.1667, 0.3694], ["N", 0.8333, 0.5, 0.3694], ["N", 0.0, 0.8333, 0.3694], ["N", 1.0, 0.3333, 0.3694], ["H", 0.3333, 1.0, 0.3473], ["H", 0.1667, 0.1667, 0.3473], ["H", 0.3333, 0.5, 0.3473], ["H", 0.5, 0.8333, 0.3473], ["H", 0.6667, 0.6667, 0.3473], ["H", 0.6667, 0.1667, 0.3473], ["H", 0.8333, 0.5, 0.3473], ["H", 0.0, 0.8333, 0.3473], ["H", 1.0, 0.3333, 0.3473], ["Ga", 0.9998, 0.5079, 0.0014], ["Ga", 0.169, 0.8407, 0.0], ["Ga", 0.9891, 0.0023, 0.9944], ["Ga", 0.1677, 0.3349, 0.9998], ["Ga", 0.3312, 0.665, 0.0015], ["Ga", 0.3309, 0.1665, 0.0], ["Ga", 0.4933, 0.4945, 0.9983], ["Ga", 0.6592, 0.8359, 0.9983], ["Ga", 0.496, 0.9998, 0.0031], ["Ga", 0.6644, 0.3334, 0.0016], ["Ga", 0.8339, 0.67, 0.9992], ["Ga", 0.8295, 0.1708, 0.003], ["N", 0.168, 0.6727, 0.0143], ["N", 0.3306, 0.003, 0.015], ["N", 0.1605, 0.1637, 0.012], ["N", 0.3322, 0.4985, 0.0147], ["N", 0.4965, 0.8325, 0.0147], ["N", 0.4968, 0.3328, 0.0141], ["N", 0.6623, 0.6666, 0.011], ["N", 0.8271, 0.0001, 0.0133], ["N", 0.6632, 0.1681, 0.0159], ["N", 0.8301, 0.5024, 0.0141], ["N", 0.9992, 0.8404, 0.0124], ["N", 0.0009, 0.3384, 0.0136], ["Ga", 0.1674, 0.6681, 0.0566], ["Ga", 0.3325, 0.0003, 0.057], ["Ga", 0.165, 0.1653, 0.0552], ["Ga", 0.3335, 0.4994, 0.0566], ["Ga", 0.5003, 0.833, 0.0568], ["Ga", 0.4992, 0.3333, 0.0564], ["Ga", 0.6658, 0.6664, 0.0551], ["Ga", 0.8332, 0.9991, 0.0558], ["Ga", 0.6663, 0.167, 0.0575], ["Ga", 0.8329, 0.5006, 0.0566], ["Ga", 0.0001, 0.8353, 0.0553], ["Ga", 0.001, 0.3344, 0.0564], ["N", 0.0, 0.5, 0.0702], ["N", 0.1667, 0.8333, 0.0702], ["N", 0.0, 0.0, 0.0702], ["N", 0.1667, 0.3333, 0.0702], ["N", 0.3333, 0.6667, 0.0702], ["N", 0.3333, 0.1667, 0.0702], ["N", 0.5, 0.5, 0.0702], ["N", 0.6667, 0.8333, 0.0702], ["N", 0.5, 0.0, 0.0702], ["N", 0.6667, 0.3333, 0.0702], ["N", 0.8333, 0.6667, 0.0702], ["N", 0.8333, 0.1667, 0.0702], ["Ga", 0.0, 0.5, 0.1127], ["Ga", 0.1667, 0.8333, 0.1127], ["Ga", 0.0, 0.0, 0.1127], ["Ga", 0.1667, 0.3333, 0.1127], ["Ga", 0.3333, 0.6667, 0.1127], ["Ga", 0.3333, 0.1667, 0.1127], ["Ga", 0.5, 0.5, 0.1127], ["Ga", 0.6667, 0.8333, 0.1127], ["Ga", 0.5, 0.0, 0.1127], ["Ga", 0.6667, 0.3333, 0.1127], ["Ga", 0.8333, 0.6667, 0.1127], ["Ga", 0.8333, 0.1667, 0.1127], ["N", 0.1667, 0.6667, 0.1266], ["N", 0.3333, 1.0, 0.1266], ["N", 0.1667, 0.1667, 0.1266], ["N", 0.3333, 0.5, 0.1266], ["N", 0.5, 0.8333, 0.1266], ["N", 0.5, 0.3333, 0.1266], ["N", 0.6667, 0.6667, 0.1266], ["N", 0.8333, 1.0, 0.1266], ["N", 0.6667, 0.1667, 0.1266], ["N", 0.8333, 0.5, 0.1266], ["N", 0.0, 0.8333, 0.1266], ["N", 1.0, 0.3333, 0.1266], ["Ga", 0.1667, 0.6667, 0.169], ["Ga", 0.3333, 1.0, 0.169], ["Ga", 0.1667, 0.1667, 0.169], ["Ga", 0.3333, 0.5, 0.169], ["Ga", 0.5, 0.8333, 0.169], ["Ga", 0.5, 0.3333, 0.169], ["Ga", 0.6667, 0.6667, 0.169], ["Ga", 0.8333, 1.0, 0.169], ["Ga", 0.6667, 0.1667, 0.169], ["Ga", 0.8333, 0.5, 0.169], ["Ga", 0.0, 0.8333, 0.169], ["Ga", 1.0, 0.3333, 0.169], ["N", 0.0, 0.5, 0.1829], ["N", 0.1667, 0.8333, 0.1829], ["N", 0.0, 0.0, 0.1829], ["N", 0.1667, 0.3333, 0.1829], ["N", 0.3333, 0.6667, 0.1829], ["N", 0.3333, 0.1667, 0.1829], ["N", 0.5, 0.5, 0.1829], ["N", 0.6667, 0.8333, 0.1829], ["N", 0.5, 0.0, 0.1829], ["N", 0.6667, 0.3333, 0.1829], ["N", 0.8333, 0.6667, 0.1829], ["N", 0.8333, 0.1667, 0.1829], ["Ga", 0.0, 0.5, 0.2254], ["Ga", 0.1667, 0.8333, 0.2254], ["Ga", 0.0, 0.0, 0.2254], ["Ga", 0.1667, 0.3333, 0.2254], ["Ga", 0.3333, 0.6667, 0.2254], ["Ga", 0.3333, 0.1667, 0.2254], ["Ga", 0.5, 0.5, 0.2254], ["Ga", 0.6667, 0.8333, 0.2254], ["Ga", 0.5, 0.0, 0.2254], ["Ga", 0.6667, 0.3333, 0.2254], ["Ga", 0.8333, 0.6667, 0.2254], ["Ga", 0.8333, 0.1667, 0.2254], ["N", 0.1667, 0.6667, 0.2393], ["N", 0.3333, 1.0, 0.2393], ["N", 0.1667, 0.1667, 0.2393], ["N", 0.3333, 0.5, 0.2393], ["N", 0.5, 0.8333, 0.2393], ["N", 0.5, 0.3333, 0.2393], ["N", 0.6667, 0.6667, 0.2393], ["N", 0.8333, 1.0, 0.2393], ["N", 0.6667, 0.1667, 0.2393], ["N", 0.8333, 0.5, 0.2393], ["N", 0.0, 0.8333, 0.2393], ["N", 1.0, 0.3333, 0.2393], ["H", 0.3333, 1.0, 0.2614], ["H", 0.1667, 0.1667, 0.2614], ["H", 0.3333, 0.5, 0.2614], ["H", 0.5, 0.8333, 0.2614], ["H", 0.6667, 0.6667, 0.2614], ["H", 0.6667, 0.1667, 0.2614], ["H", 0.8333, 0.5, 0.2614], ["H", 0.0, 0.8333, 0.2614], ["H", 1.0, 0.3333, 0.2614], ["O", 0.5621, 0.3989, 0.6994], ["Al", 0.1053, 0.935, 0.7324], ["Al", 0.9532, 0.8344, 0.6723], ["N", 0.0002, 0.482, 0.652], ["O", 0.8829, 0.1775, 0.7542], ["Al", 0.4325, 0.4421, 0.7104], ["Al", 0.1279, 0.2762, 0.8355], ["Al", 0.8408, 0.182, 0.8826], ["Mg", 0.582, 0.57, 0.8947], ["O", 0.4717, 0.6181, 0.6996], ["N", 0.2054, 0.7006, 0.7009], ["O", 0.0254, 0.1934, 0.8037], ["N", 0.3645, 0.9777, 0.8081], ["Mg", 0.202, 0.1314, 0.6689], ["O", 0.2315, 0.0296, 0.909], ["Al", 0.5003, 0.3111, 0.9427], ["O", 0.6082, 0.2668, 0.8163], ["Al", 0.7875, 0.8548, 0.8699], ["Al", 0.589, 0.5454, 0.7658], ["O", 0.2347, 0.2723, 0.9014], ["O", 0.5399, 0.9961, 0.8548], ["N", 0.0819, 0.9598, 0.7911], ["Al", 0.9896, 0.3091, 0.6615], ["O", 0.4366, 0.1943, 0.8617], ["Al", 0.4842, 0.7696, 0.9377], ["Al", 0.4425, 0.0464, 0.7405], ["O", 0.6967, 0.4643, 0.761], ["O", 0.1535, 0.2283, 0.7556], ["O", 0.7407, 0.2763, 0.8745], ["Al", 0.6376, 0.1509, 0.9459], ["O", 0.0393, 0.4949, 0.7496], ["N", 0.127, 0.9387, 0.6916], ["Al", 0.6936, 0.3231, 0.7834], ["O", 0.8668, 0.6915, 0.9593], ["O", 0.7096, 0.2184, 0.7], ["Al", 0.5957, 0.0497, 0.6852], ["O", 0.0098, 0.5377, 0.9616], ["O", 0.4331, 0.4219, 0.7479], ["O", 0.2132, 0.8072, 0.6486], ["Mg", 0.8041, 0.9831, 0.6656], ["O", 0.4317, 0.8843, 0.7519], ["Al", 0.0234, 0.7271, 0.8737], ["Al", 0.7954, 0.6209, 0.8406], ["Al", 0.0041, 0.0603, 0.7738], ["Mg", 0.2222, 0.6886, 0.9008], ["O", 0.6414, 0.3068, 0.9616], ["O", 0.6594, 0.8137, 0.647], ["O", 0.3964, 0.8441, 0.9176], ["O", 0.3788, 0.1972, 0.6481], ["O", 0.3547, 0.2361, 0.7957], ["O", 0.3049, 0.4168, 0.8342], ["Al", 0.3363, 0.9982, 0.938], ["O", 0.9874, 0.9862, 0.6498], ["O", 0.186, 0.4958, 0.914], ["O", 0.8421, 0.951, 0.7937], ["O", 0.7381, 0.7622, 0.9014], ["O", 0.6777, 0.798, 0.8372], ["Mg", 0.5259, 0.0092, 0.8952], ["O", 0.3544, 0.6479, 0.9624], ["Al", 0.8135, 0.16, 0.7191], ["O", 0.9693, 0.2462, 0.6971], ["Al", 0.4529, 0.8937, 0.7895], ["O", 0.8736, 0.378, 0.7979], ["N", 0.2728, 0.3222, 0.6922], ["Al", 0.1734, 0.637, 0.6633], ["O", 0.9634, 0.233, 0.9147], ["O", 0.5033, 0.1383, 0.9205], ["O", 0.4268, 0.9922, 0.7019], ["N", 0.7003, 0.9751, 0.7056], ["Al", 0.5741, 0.8815, 0.8338], ["Mg", 0.1608, 0.1357, 0.9363], ["O", 0.1804, 0.4935, 0.7948], ["N", 0.0122, 0.7493, 0.7447], ["Mg", 0.8175, 0.1198, 0.7947], ["O", 0.1743, 0.3485, 0.9594], ["Mg", 0.6821, 0.3509, 0.7225], ["Al", 0.6146, 0.6783, 0.6724], ["Al", 0.8556, 0.51, 0.6654], ["Mg", 0.8143, 0.6538, 0.7283], ["O", 0.491, 0.005, 0.9636], ["O", 0.825, 0.6914, 0.8042], ["Al", 0.2669, 0.1498, 0.8799], ["Mg", 0.4668, 0.3789, 0.8272], ["O", 0.1497, 0.3288, 0.645], ["Mg", 0.0291, 0.3914, 0.9437], ["O", 0.1796, 0.8472, 0.9586], ["O", 0.1522, 0.1334, 0.8506], ["N", 0.9586, 0.0148, 0.953], ["N", 0.7881, 0.7679, 0.6932], ["Al", 0.0177, 0.6905, 0.9466], ["O", 0.8513, 0.1612, 0.6456], ["O", 0.1953, 0.7769, 0.8659], ["O", 0.3364, 0.1563, 0.9585], ["O", 0.8129, 0.1935, 0.9629], ["O", 0.5632, 0.3931, 0.9093], ["O", 0.5236, 0.5707, 0.7988], ["O", 0.0816, 0.6891, 0.8009], ["Al", 0.7171, 0.7709, 0.7961], ["O", 0.5433, 0.011, 0.6498], ["O", 0.8263, 0.0265, 0.8678], ["O", 0.4614, 0.6215, 0.9168], ["Al", 0.1216, 0.3407, 0.893], ["Al", 0.5235, 0.3562, 0.6621], ["O", 0.6008, 0.1964, 0.7541], ["Al", 0.3148, 0.4547, 0.6626], ["O", 0.0319, 0.6815, 0.9097], ["Al", 0.2537, 0.8803, 0.6858], ["O", 0.6896, 0.3852, 0.6485], ["O", 0.8939, 0.677, 0.6492], ["Al", 0.2711, 0.0488, 0.7906], ["N", 0.6306, 0.4941, 0.8557], ["Al", 0.0433, 0.5294, 0.7871], ["Al", 0.611, 0.3392, 0.8768], ["O", 0.9211, 0.8104, 0.8574], ["Al", 0.493, 0.1061, 0.8336], ["O", 0.8728, 0.5307, 0.7041], ["Al", 0.0472, 0.621, 0.7253], ["O", 0.4555, 0.4412, 0.9587], ["Mg", 0.8047, 0.8101, 0.9405], ["N", 0.2905, 0.0707, 0.7477], ["N", 0.4085, 0.7467, 0.8158], ["O", 0.7062, 0.0732, 0.9165], ["Al", 0.3287, 0.4948, 0.941], ["O", 0.6268, 0.9948, 0.8024], ["Mg", 0.2469, 0.7837, 0.8271], ["Mg", 0.0673, 0.3343, 0.7686], ["N", 0.017, 0.3163, 0.8601], ["Mg", 0.9991, 0.9817, 0.8289], ["Mg", 0.8912, 0.3949, 0.8447], ["Al", 0.8523, 0.0889, 0.9392], ["O", 0.3045, 0.6066, 0.6488], ["Mg", 0.4078, 0.7581, 0.7185], ["Al", 0.9959, 0.7702, 0.7845], ["N", 0.6936, 0.7283, 0.754], ["O", 0.6505, 0.8446, 0.957], ["Mg", 0.0983, 0.208, 0.7162], ["N", 0.5006, 0.5053, 0.65], ["Al", 0.7689, 0.8672, 0.7249], ["Al", 0.3203, 0.2487, 0.7594], ["O", 0.9204, 0.5785, 0.852], ["O", 0.9666, 0.9899, 0.735], ["Al", 0.3528, 0.5622, 0.8109]]}, "structure_after_r2scan": {"lattice_angstrom": [[9.567, 5.524, 0.0], [-9.567, 5.524, 0.0], [0.0, 0.0, 46.093]], "sites_fractional": [["Ga", 0.0023, 0.4952, 0.6093], ["Ga", 0.177, 0.832, 0.6097], ["Ga", 0.9991, 0.9974, 0.6091], ["Ga", 0.1655, 0.3302, 0.6052], ["Ga", 0.335, 0.6598, 0.6088], ["Ga", 0.3443, 0.1699, 0.6085], ["Ga", 0.5065, 0.5034, 0.609], ["Ga", 0.6646, 0.8274, 0.6079], ["Ga", 0.5075, 0.0001, 0.612], ["Ga", 0.6739, 0.3375, 0.6082], ["Ga", 0.8443, 0.669, 0.6091], ["Ga", 0.8327, 0.1627, 0.6066], ["N", 0.1689, 0.6623, 0.5951], ["N", 0.3406, 0.0005, 0.5961], ["N", 0.1701, 0.1626, 0.5955], ["N", 0.3369, 0.4969, 0.5938], ["N", 0.4982, 0.8298, 0.5954], ["N", 0.5072, 0.3367, 0.5944], ["N", 0.6758, 0.666, 0.5948], ["N", 0.8329, 0.9949, 0.5942], ["N", 0.668, 0.1683, 0.595], ["N", 0.8404, 0.502, 0.5947], ["N", 0.0101, 0.8357, 0.5957], ["N", 0.9994, 0.3311, 0.5932], ["Ga", 0.1668, 0.6658, 0.5527], ["Ga", 0.3347, 0.9998, 0.5533], ["Ga", 0.1671, 0.1654, 0.5526], ["Ga", 0.3345, 0.5004, 0.552], ["Ga", 0.4993, 0.8333, 0.553], ["Ga", 0.5011, 0.3342, 0.5524], ["Ga", 0.6681, 0.6664, 0.5525], ["Ga", 0.8333, 0.999, 0.5522], ["Ga", 0.6659, 0.1666, 0.5527], ["Ga", 0.8344, 0.5004, 0.5524], ["Ga", 0.0016, 0.8336, 0.5529], ["Ga", 0.9995, 0.3337, 0.5516], ["N", 0.0, 0.5, 0.5385], ["N", 0.1667, 0.8333, 0.5385], ["N", 0.0, 0.0, 0.5385], ["N", 0.1667, 0.3333, 0.5385], ["N", 0.3333, 0.6667, 0.5385], ["N", 0.3333, 0.1667, 0.5385], ["N", 0.5, 0.5, 0.5385], ["N", 0.6667, 0.8333, 0.5385], ["N", 0.5, 0.0, 0.5385], ["N", 0.6667, 0.3333, 0.5385], ["N", 0.8333, 0.6667, 0.5385], ["N", 0.8333, 0.1667, 0.5385], ["Ga", 0.0, 0.5, 0.496], ["Ga", 0.1667, 0.8333, 0.496], ["Ga", 0.0, 0.0, 0.496], ["Ga", 0.1667, 0.3333, 0.496], ["Ga", 0.3333, 0.6667, 0.496], ["Ga", 0.3333, 0.1667, 0.496], ["Ga", 0.5, 0.5, 0.496], ["Ga", 0.6667, 0.8333, 0.496], ["Ga", 0.5, 0.0, 0.496], ["Ga", 0.6667, 0.3333, 0.496], ["Ga", 0.8333, 0.6667, 0.496], ["Ga", 0.8333, 0.1667, 0.496], ["N", 0.1667, 0.6667, 0.4821], ["N", 0.3333, 1.0, 0.4821], ["N", 0.1667, 0.1667, 0.4821], ["N", 0.3333, 0.5, 0.4821], ["N", 0.5, 0.8333, 0.4821], ["N", 0.5, 0.3333, 0.4821], ["N", 0.6667, 0.6667, 0.4821], ["N", 0.8333, 1.0, 0.4821], ["N", 0.6667, 0.1667, 0.4821], ["N", 0.8333, 0.5, 0.4821], ["N", 0.0, 0.8333, 0.4821], ["N", 1.0, 0.3333, 0.4821], ["Ga", 0.1667, 0.6667, 0.4397], ["Ga", 0.3333, 1.0, 0.4397], ["Ga", 0.1667, 0.1667, 0.4397], ["Ga", 0.3333, 0.5, 0.4397], ["Ga", 0.5, 0.8333, 0.4397], ["Ga", 0.5, 0.3333, 0.4397], ["Ga", 0.6667, 0.6667, 0.4397], ["Ga", 0.8333, 1.0, 0.4397], ["Ga", 0.6667, 0.1667, 0.4397], ["Ga", 0.8333, 0.5, 0.4397], ["Ga", 0.0, 0.8333, 0.4397], ["Ga", 1.0, 0.3333, 0.4397], ["N", 0.0, 0.5, 0.4258], ["N", 0.1667, 0.8333, 0.4258], ["N", 0.0, 0.0, 0.4258], ["N", 0.1667, 0.3333, 0.4258], ["N", 0.3333, 0.6667, 0.4258], ["N", 0.3333, 0.1667, 0.4258], ["N", 0.5, 0.5, 0.4258], ["N", 0.6667, 0.8333, 0.4258], ["N", 0.5, 0.0, 0.4258], ["N", 0.6667, 0.3333, 0.4258], ["N", 0.8333, 0.6667, 0.4258], ["N", 0.8333, 0.1667, 0.4258], ["Ga", 0.0, 0.5, 0.3833], ["Ga", 0.1667, 0.8333, 0.3833], ["Ga", 0.0, 0.0, 0.3833], ["Ga", 0.1667, 0.3333, 0.3833], ["Ga", 0.3333, 0.6667, 0.3833], ["Ga", 0.3333, 0.1667, 0.3833], ["Ga", 0.5, 0.5, 0.3833], ["Ga", 0.6667, 0.8333, 0.3833], ["Ga", 0.5, 0.0, 0.3833], ["Ga", 0.6667, 0.3333, 0.3833], ["Ga", 0.8333, 0.6667, 0.3833], ["Ga", 0.8333, 0.1667, 0.3833], ["N", 0.1667, 0.6667, 0.3694], ["N", 0.3333, 1.0, 0.3694], ["N", 0.1667, 0.1667, 0.3694], ["N", 0.3333, 0.5, 0.3694], ["N", 0.5, 0.8333, 0.3694], ["N", 0.5, 0.3333, 0.3694], ["N", 0.6667, 0.6667, 0.3694], ["N", 0.8333, 1.0, 0.3694], ["N", 0.6667, 0.1667, 0.3694], ["N", 0.8333, 0.5, 0.3694], ["N", 0.0, 0.8333, 0.3694], ["N", 1.0, 0.3333, 0.3694], ["H", 0.3333, 1.0, 0.3473], ["H", 0.1667, 0.1667, 0.3473], ["H", 0.3333, 0.5, 0.3473], ["H", 0.5, 0.8333, 0.3473], ["H", 0.6667, 0.6667, 0.3473], ["H", 0.6667, 0.1667, 0.3473], ["H", 0.8333, 0.5, 0.3473], ["H", 0.0, 0.8333, 0.3473], ["H", 1.0, 0.3333, 0.3473], ["Ga", 0.9982, 0.508, 0.0014], ["Ga", 0.1677, 0.8408, 0.0], ["Ga", 0.9871, 0.0028, 0.9944], ["Ga", 0.166, 0.335, 0.9997], ["Ga", 0.3309, 0.6647, 0.001], ["Ga", 0.3296, 0.1677, 0.0004], ["Ga", 0.4915, 0.494, 0.9983], ["Ga", 0.6575, 0.8348, 0.9982], ["Ga", 0.494, 0.9996, 0.0028], ["Ga", 0.6626, 0.3327, 0.0014], ["Ga", 0.8327, 0.6703, 0.9992], ["Ga", 0.8273, 0.1703, 0.003], ["N", 0.1676, 0.6728, 0.0141], ["N", 0.329, 0.0033, 0.0151], ["N", 0.1592, 0.1643, 0.0122], ["N", 0.3308, 0.4983, 0.0147], ["N", 0.4954, 0.8325, 0.0146], ["N", 0.4961, 0.3332, 0.0143], ["N", 0.6609, 0.666, 0.0113], ["N", 0.8251, 0.9997, 0.0134], ["N", 0.6612, 0.1677, 0.016], ["N", 0.8284, 0.5021, 0.014], ["N", 0.9982, 0.8405, 0.0126], ["N", 0.9993, 0.3384, 0.0135], ["Ga", 0.1676, 0.6683, 0.0564], ["Ga", 0.3323, 0.0003, 0.0569], ["Ga", 0.1647, 0.1653, 0.0552], ["Ga", 0.3334, 0.4994, 0.0564], ["Ga", 0.5001, 0.833, 0.0565], ["Ga", 0.4992, 0.3334, 0.0563], ["Ga", 0.6656, 0.6664, 0.055], ["Ga", 0.8328, 0.999, 0.0557], ["Ga", 0.666, 0.1669, 0.0574], ["Ga", 0.8326, 0.5006, 0.0564], ["Ga", 0.0001, 0.8354, 0.0552], ["Ga", 0.0009, 0.3345, 0.0562], ["N", 0.0, 0.5, 0.0702], ["N", 0.1667, 0.8333, 0.0702], ["N", 0.0, 0.0, 0.0702], ["N", 0.1667, 0.3333, 0.0702], ["N", 0.3333, 0.6667, 0.0702], ["N", 0.3333, 0.1667, 0.0702], ["N", 0.5, 0.5, 0.0702], ["N", 0.6667, 0.8333, 0.0702], ["N", 0.5, 0.0, 0.0702], ["N", 0.6667, 0.3333, 0.0702], ["N", 0.8333, 0.6667, 0.0702], ["N", 0.8333, 0.1667, 0.0702], ["Ga", 0.0, 0.5, 0.1127], ["Ga", 0.1667, 0.8333, 0.1127], ["Ga", 0.0, 0.0, 0.1127], ["Ga", 0.1667, 0.3333, 0.1127], ["Ga", 0.3333, 0.6667, 0.1127], ["Ga", 0.3333, 0.1667, 0.1127], ["Ga", 0.5, 0.5, 0.1127], ["Ga", 0.6667, 0.8333, 0.1127], ["Ga", 0.5, 0.0, 0.1127], ["Ga", 0.6667, 0.3333, 0.1127], ["Ga", 0.8333, 0.6667, 0.1127], ["Ga", 0.8333, 0.1667, 0.1127], ["N", 0.1667, 0.6667, 0.1266], ["N", 0.3333, 1.0, 0.1266], ["N", 0.1667, 0.1667, 0.1266], ["N", 0.3333, 0.5, 0.1266], ["N", 0.5, 0.8333, 0.1266], ["N", 0.5, 0.3333, 0.1266], ["N", 0.6667, 0.6667, 0.1266], ["N", 0.8333, 1.0, 0.1266], ["N", 0.6667, 0.1667, 0.1266], ["N", 0.8333, 0.5, 0.1266], ["N", 0.0, 0.8333, 0.1266], ["N", 1.0, 0.3333, 0.1266], ["Ga", 0.1667, 0.6667, 0.169], ["Ga", 0.3333, 1.0, 0.169], ["Ga", 0.1667, 0.1667, 0.169], ["Ga", 0.3333, 0.5, 0.169], ["Ga", 0.5, 0.8333, 0.169], ["Ga", 0.5, 0.3333, 0.169], ["Ga", 0.6667, 0.6667, 0.169], ["Ga", 0.8333, 1.0, 0.169], ["Ga", 0.6667, 0.1667, 0.169], ["Ga", 0.8333, 0.5, 0.169], ["Ga", 0.0, 0.8333, 0.169], ["Ga", 1.0, 0.3333, 0.169], ["N", 0.0, 0.5, 0.1829], ["N", 0.1667, 0.8333, 0.1829], ["N", 0.0, 0.0, 0.1829], ["N", 0.1667, 0.3333, 0.1829], ["N", 0.3333, 0.6667, 0.1829], ["N", 0.3333, 0.1667, 0.1829], ["N", 0.5, 0.5, 0.1829], ["N", 0.6667, 0.8333, 0.1829], ["N", 0.5, 0.0, 0.1829], ["N", 0.6667, 0.3333, 0.1829], ["N", 0.8333, 0.6667, 0.1829], ["N", 0.8333, 0.1667, 0.1829], ["Ga", 0.0, 0.5, 0.2254], ["Ga", 0.1667, 0.8333, 0.2254], ["Ga", 0.0, 0.0, 0.2254], ["Ga", 0.1667, 0.3333, 0.2254], ["Ga", 0.3333, 0.6667, 0.2254], ["Ga", 0.3333, 0.1667, 0.2254], ["Ga", 0.5, 0.5, 0.2254], ["Ga", 0.6667, 0.8333, 0.2254], ["Ga", 0.5, 0.0, 0.2254], ["Ga", 0.6667, 0.3333, 0.2254], ["Ga", 0.8333, 0.6667, 0.2254], ["Ga", 0.8333, 0.1667, 0.2254], ["N", 0.1667, 0.6667, 0.2393], ["N", 0.3333, 1.0, 0.2393], ["N", 0.1667, 0.1667, 0.2393], ["N", 0.3333, 0.5, 0.2393], ["N", 0.5, 0.8333, 0.2393], ["N", 0.5, 0.3333, 0.2393], ["N", 0.6667, 0.6667, 0.2393], ["N", 0.8333, 1.0, 0.2393], ["N", 0.6667, 0.1667, 0.2393], ["N", 0.8333, 0.5, 0.2393], ["N", 0.0, 0.8333, 0.2393], ["N", 1.0, 0.3333, 0.2393], ["H", 0.3333, 1.0, 0.2614], ["H", 0.1667, 0.1667, 0.2614], ["H", 0.3333, 0.5, 0.2614], ["H", 0.5, 0.8333, 0.2614], ["H", 0.6667, 0.6667, 0.2614], ["H", 0.6667, 0.1667, 0.2614], ["H", 0.8333, 0.5, 0.2614], ["H", 0.0, 0.8333, 0.2614], ["H", 1.0, 0.3333, 0.2614], ["O", 0.5594, 0.4009, 0.6995], ["Al", 0.102, 0.9364, 0.7327], ["Al", 0.9498, 0.8343, 0.6728], ["N", 0.9977, 0.4821, 0.6522], ["O", 0.877, 0.1797, 0.7541], ["Al", 0.4295, 0.4435, 0.7108], ["Al", 0.123, 0.2795, 0.8355], ["Al", 0.8398, 0.1858, 0.8822], ["Mg", 0.5832, 0.5696, 0.8941], ["O", 0.4675, 0.6181, 0.6994], ["N", 0.2028, 0.7021, 0.7012], ["O", 0.0197, 0.1938, 0.8041], ["N", 0.3616, 0.9805, 0.8084], ["Mg", 0.2007, 0.1318, 0.6701], ["O", 0.2254, 0.0362, 0.9097], ["Al", 0.4983, 0.3111, 0.9422], ["O", 0.609, 0.2657, 0.8169], ["Al", 0.7845, 0.8562, 0.8698], ["Al", 0.5843, 0.5463, 0.7663], ["O", 0.2351, 0.2809, 0.9019], ["O", 0.5372, 0.9968, 0.8551], ["N", 0.0794, 0.962, 0.7918], ["Al", 0.9877, 0.3093, 0.6618], ["O", 0.4332, 0.1958, 0.8621], ["Al", 0.4844, 0.7604, 0.9368], ["Al", 0.4383, 0.0484, 0.741], ["O", 0.6919, 0.4649, 0.7615], ["O", 0.1488, 0.2303, 0.7563], ["O", 0.7375, 0.2776, 0.8748], ["Al", 0.6322, 0.1487, 0.9456], ["O", 0.0364, 0.4978, 0.7495], ["N", 0.1233, 0.9382, 0.692], ["Al", 0.69, 0.3239, 0.7836], ["O", 0.8659, 0.6936, 0.9595], ["O", 0.7053, 0.2199, 0.6999], ["Al", 0.5915, 0.0498, 0.6856], ["O", 0.0091, 0.5406, 0.9618], ["O", 0.4292, 0.4236, 0.748], ["O", 0.211, 0.8077, 0.6488], ["Mg", 0.8014, 0.9831, 0.6662], ["O", 0.4258, 0.8856, 0.7522], ["Al", 0.0207, 0.7276, 0.8736], ["Al", 0.793, 0.6221, 0.8404], ["Al", 0.0012, 0.0611, 0.7742], ["Mg", 0.222, 0.6893, 0.9002], ["O", 0.6368, 0.3047, 0.9616], ["O", 0.6577, 0.8139, 0.6472], ["O", 0.4014, 0.8343, 0.9164], ["O", 0.3763, 0.1989, 0.6484], ["O", 0.3517, 0.2386, 0.796], ["O", 0.2996, 0.4206, 0.8349], ["Al", 0.3282, 0.0067, 0.9387], ["O", 0.9844, 0.9855, 0.6499], ["O", 0.1829, 0.4979, 0.9142], ["O", 0.8378, 0.9518, 0.7932], ["O", 0.7341, 0.7647, 0.9015], ["O", 0.6749, 0.8006, 0.8371], ["Mg", 0.522, 0.0065, 0.8955], ["O", 0.3545, 0.6431, 0.9623], ["Al", 0.809, 0.1615, 0.7191], ["O", 0.9658, 0.2469, 0.6973], ["Al", 0.4479, 0.8949, 0.7898], ["O", 0.8716, 0.3821, 0.7975], ["N", 0.2694, 0.3236, 0.6928], ["Al", 0.1711, 0.6379, 0.6637], ["O", 0.9615, 0.2365, 0.9148], ["O", 0.4953, 0.1351, 0.9208], ["O", 0.4229, 0.9945, 0.7022], ["N", 0.6967, 0.9761, 0.7057], ["Al", 0.5687, 0.8808, 0.8338], ["Mg", 0.1557, 0.144, 0.9364], ["O", 0.1765, 0.4948, 0.7946], ["N", 0.009, 0.7514, 0.7451], ["Mg", 0.8115, 0.118, 0.7943], ["O", 0.1705, 0.3475, 0.9594], ["Mg", 0.6789, 0.3524, 0.723], ["Al", 0.612, 0.6793, 0.6728], ["Al", 0.8527, 0.51, 0.6659], ["Mg", 0.8101, 0.6553, 0.7291], ["O", 0.4845, 0.0051, 0.9636], ["O", 0.8216, 0.6936, 0.8043], ["Al", 0.265, 0.1559, 0.8801], ["Mg", 0.4615, 0.3844, 0.8272], ["O", 0.1478, 0.3298, 0.6453], ["Mg", 0.0275, 0.3951, 0.9434], ["O", 0.1771, 0.8502, 0.9587], ["O", 0.1491, 0.1389, 0.8514], ["N", 0.9551, 0.0182, 0.9536], ["N", 0.7849, 0.7691, 0.6936], ["Al", 0.0162, 0.6925, 0.9465], ["O", 0.8509, 0.1612, 0.6457], ["O", 0.1936, 0.7808, 0.8662], ["O", 0.3319, 0.1593, 0.9591], ["O", 0.8078, 0.1921, 0.9633], ["O", 0.5637, 0.3932, 0.9092], ["O", 0.5176, 0.5707, 0.799], ["O", 0.0785, 0.6917, 0.8011], ["Al", 0.7138, 0.7728, 0.796], ["O", 0.5407, 0.01, 0.6501], ["O", 0.8264, 0.0287, 0.8686], ["O", 0.4591, 0.6116, 0.9165], ["Al", 0.1189, 0.3451, 0.8926], ["Al", 0.5215, 0.3574, 0.6624], ["O", 0.5975, 0.1975, 0.7543], ["Al", 0.3128, 0.4559, 0.663], ["O", 0.0296, 0.683, 0.9098], ["Al", 0.2506, 0.8811, 0.6862], ["O", 0.6871, 0.386, 0.6486], ["O", 0.8914, 0.6768, 0.6495], ["Al", 0.2681, 0.0513, 0.7909], ["N", 0.628, 0.4958, 0.8555], ["Al", 0.0413, 0.5334, 0.7869], ["Al", 0.6092, 0.3415, 0.8762], ["O", 0.9181, 0.811, 0.8579], ["Al", 0.4899, 0.1071, 0.834], ["O", 0.8693, 0.5323, 0.7043], ["Al", 0.0438, 0.6238, 0.7255], ["O", 0.452, 0.4382, 0.9591], ["Mg", 0.8055, 0.8129, 0.9401], ["N", 0.2866, 0.0737, 0.7478], ["N", 0.4035, 0.7476, 0.816], ["O", 0.7033, 0.0749, 0.9168], ["Al", 0.3253, 0.4892, 0.9403], ["O", 0.622, 0.9936, 0.8025], ["Mg", 0.2431, 0.7859, 0.8272], ["Mg", 0.0597, 0.3347, 0.769], ["N", 0.0126, 0.3195, 0.8602], ["Mg", 0.9975, 0.9864, 0.8295], ["Mg", 0.8842, 0.3938, 0.844], ["Al", 0.8502, 0.0924, 0.9388], ["O", 0.3019, 0.6073, 0.649], ["Mg", 0.4045, 0.7582, 0.7191], ["Al", 0.993, 0.7731, 0.7849], ["N", 0.6891, 0.7285, 0.754], ["O", 0.647, 0.8382, 0.9573], ["Mg", 0.0936, 0.2085, 0.7169], ["N", 0.4981, 0.5059, 0.6502], ["Al", 0.7654, 0.8686, 0.7253], ["Al", 0.3158, 0.2509, 0.7599], ["O", 0.9172, 0.5787, 0.8523], ["O", 0.9638, 0.9918, 0.7352], ["Al", 0.3482, 0.5641, 0.8109]]}, "definitions": "The barrier for holes is the channel's valence edge less the insulator's, and that for electrons is the insulator's conduction edge less the channel's. By our own rule, the glass's valence edge passes over one filled level for every 20 anions, which in oxides usually puts it 0.2 to 0.7 eV under the highest, and with nitrogen can put it further. Its conduction edge passes over up to as many empty levels that are spread over fewer than ten atoms.", "run_times": ["r²SCAN and HSE06 on the channel's crystal (4 atoms): 11 s on 16 vCPUs (Intel Xeon).", "melt, quench and vibrations of the glass with PET-MAD, 6 runs (127 atoms): 2,707 to 2,852 s each on 4 vCPUs (AMD EPYC).", "r²SCAN relaxation of the glass in the DFT code, 6 runs (127 atoms): 159 to 229 s each on 16 vCPUs (AMD EPYC, Intel Xeon).", "levels of the glass in the DFT code, once with HSE06 and twice with dielectric-dependent PBE0, 6 runs (127 atoms): 179 to 374 s each on 16 vCPUs (AMD EPYC).", "melt and quench of the insulator on the channel with PET-MAD, 10 runs (310 atoms): 842 to 1,916 s each on 16 vCPUs (AMD EPYC, Intel Xeon).", "r²SCAN relaxation of the stack in the DFT code, 10 runs (400 atoms): 292 to 769 s each on 16 vCPUs (AMD EPYC, Intel Xeon)."]}